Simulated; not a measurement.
{"formula": "MnRhBi3", "space_group": "Cmmm", "property": "surface energy and work function", "of": {"face": "(1 3 0)", "terminations": ["Bi, with Mn at 0.71 Å, Bi at 0.80 Å and Rh at 1.94 Å beneath it as cut", "Bi, with Bi at 0.80 Å and Rh at 1.93 Å beneath it as cut"]}, "method": {"name": "r²SCAN+rVV10 on a slab", "program": "dft", "known_error": "In our r²SCAN tests on four faces of Fe and Ni, work functions were 0.25 to 1.0 eV too low, and Fe's mean surface energy matched measurement; other magnets' are untested."}, "notes": ["The slab was started in the crystal's magnetic order, and no other was tried at the face.", "The surface stress is rough: in our test on one face of a metal, it went from 0.8 to 1.9 N/m with the mesh and the thickness.", "Layers, chains or molecules can stay where the learned potential left them, with forces under the limit, so the outer atoms' moves are unsure.", "The moments are sizes, for each element's outermost atoms, however deep those lie. Each is within a sphere whose radius is about 0.4 of its atom's shortest bond, so a change in that bond at the face changes the value by that alone.", "The cut isn't flat, but goes round some atoms.", "The cut breaks 6.5 Mn–Bi (3.13 to 3.17 Å), 3.3 Bi–Bi (3.40 Å) and 1.6 Mn–Rh (2.67 Å) bonds per nm², for the two new faces together.", "The slab's two sides differ, so its energy and stress are their means, and any pair of numbers is in the order of the terminations.", "The slab is bare and stoichiometric. A learned potential (PET-OMat) chose its cut and starting positions, from which r²SCAN+rVV10 relaxed it, with its middle held. A reconstruction may have been missed, and no other thickness was tried.", "The values leave out spin–orbit coupling.", "The remaining notes are on the crystal's structure and ground state.", "r²SCAN+rVV10 can give a metal moments that are too large, or that the real one lacks, and can choose the wrong order."], "caution": "The crystal's structure or ground state is in some doubt; see the notes after the results.", "values": {"mean_surface_energy_J_per_m2": 0.55, "work_function_eV": [3.8, 3.99], "mean_tensile_surface_stress_averaged_over_directions_N_per_m": 0.3, "outer_atoms_move_out_from_slab_middle_A": [{"Bi": 0.01}, {"Bi": -0.12}], "moment_within_spheres_of_topmost_atoms_μB": [{"Mn": 4.19}, {"Mn": 3.92}], "their_moment_within_spheres_in_the_crystal_μB": [{"Mn": 4.21}, {"Mn": 3.96}]}, "structure": {"cell": {"a": 8.857, "b": 13.764, "c": 4.106}, "sites": [["Mn", "2a", 0, 0, 0], ["Mn", "2c", 0.5, 0, 0.5], ["Rh", "4g", 0.3011, 0, 0], ["Bi", "4i", 0, 0.3412, 0], ["Bi", "8q", 0.1918, 0.1219, 0.5]], "relaxed_in": "r²SCAN+rVV10", "starting_structure": "a calculated one from the Open Quantum Materials Database", "slab": {"atoms": 60, "thickness_A": 12.2, "surface_cell": {"a": 8.21, "b": 14.96, "gamma": 90.0}}}, "ground_state": {"method": "r²SCAN+rVV10", "program": "dft", "energy_above_hull_meV_per_atom": 22, "magnetic_order": "antiferromagnetic"}, "notes_on_the_results": {"notes": ["The remaining notes are on the crystal's structure and ground state.", "In its magnetic order, a distortion shifts atoms by up to 0.03 Å, which is averaged out in the structure that is given."]}, "run_times": {"this_property": ["The learned potential PET-OMat, first guess at the structure, which DFT may not use (20 atoms): 10 s on 4 vCPUs (AMD EPYC).", "The learned potential PET-OMat, screening and relaxations of candidate slabs, 2 runs (at most 96 atoms): 1.8 min (1 face) and 4.0 min (13 faces) on 16 vCPUs.", "r²SCAN+rVV10 relaxation in a fixed cell, 2 runs (spin-polarised, cell with vacuum): 1.7 min (40 atoms, 25 k-points, 4 steps) and 5.2 min (60 atoms, 15 k-points, 6 steps) on 16 vCPUs (AMD EPYC).", "r²SCAN+rVV10 single point, 3 runs (spin-polarised): from 2.0 min (40 atoms, 49 k-points, cell with vacuum) to 2.6 min (20 atoms, 448 k-points) on 16 vCPUs (AMD EPYC), summing to 7.2 min.", "r²SCAN+rVV10 single point (60 atoms, 28 k-points, spin-polarised, cell with vacuum): 7.4 min on 32 vCPUs (AMD EPYC).", "Together these used 9.3 vCPU-hours.", "These runs were for 2 cuts of its faces together."]}}